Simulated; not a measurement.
{"formula": "LiMnH4P4O14", "space_group": "P-1", "property": "relaxed structure and formation energy", "method": {"name": "r²SCAN+U+rVV10 (U = 1.7 eV on Mn)", "program": "dft", "known_error": "On oxides and halides with a U in our tests, it missed measured formation enthalpies by 0.03 eV per atom and volumes by 2% on average. Its competing phases and elements may have used any of our builds. Put on one zero, their energies agreed within 0.13 meV per atom in nine of ten, but about one magnetic run in fifty ended in another state."}, "notes": ["The hull is built from a list of measured and predicted phases of these elements, in the same method. Most of those were relaxed by a learned potential and then loosely by DFT, which in a few left the potential's cell as it was.", "The energies of the metals with a U, and of O₂, F₂ and Cl₂, each have a shift that is fitted to measured formation enthalpies.", "A label such as H1 counts that element's sites, in the structure's order.", "The formation energy is relative to bcc Li, Mn's fitted energy, H₂ molecules, black P (measured enthalpies usually start from red P or else from white P, which lies higher) and O₂'s fitted energy.", "Its gap is called direct or indirect in the zone of the magnetic cell, which is twice as large as the crystal's primitive cell and folds its bands.", "In our tests on oxides, the gap in r²SCAN with a U missed measured ones by 0.5 eV on average, and was about as often too wide as too narrow.", "r²SCAN+U+rVV10 can choose the wrong magnetic order, or give one to a crystal that really has none."], "caution": "Some of these results are doubtful; see the notes after them.", "values": {"formation_energy_eV_per_atom": -2.068, "energy_above_hull_meV_per_atom": 13, "band_gap_eV": 2.33, "gap_is_direct": true, "least_direct_gap_eV": 2.33, "density_g_per_cm3": 2.76, "volume_Å3_per_atom": 10.38, "magnetic_order": "antiferromagnetic", "kind_of_order_is_decided_in_this_method": true, "net_moment_μB_per_formula_unit": 0.0, "dimensions_of_bonding": 2, "is_polar": false, "nearest_neighbours_Å": {"H–O": 1.0, "P–O": 1.49, "Mn–O": 1.89, "Li–O": 2.02}, "neighbours": {"Li": "4 O (2 at 2.02 and 2 at 2.32 Å, the nearest two 180° apart) [LiO₄ square, uneven bonds]", "Mn": "6 O (2 at 1.89, 2 at 1.92 and 2 at 2.25 Å) [MnO₆ octahedron, uneven bonds]", "H1 and H2": "1 O at 1.00 to 1.02 Å, facing 1 O at 1.52 to 1.62 Å (O–H···O 165 to 166°)", "P1 and P2": "4 O at 1.49 to 1.59 Å", "O1": "1 H at 1.02 Å and 1 P at 1.55 Å", "O2": "1 P at 1.51 Å, 1 Li at 2.02 Å and 1 Mn at 2.25 Å", "O3": "2 P at 1.59 Å (142° apart)", "O4 and O7": "1 P at 1.50 to 1.51 Å and 1 Mn at 1.89 to 1.92 Å (P–O–Mn 137 to 138°)", "O5": "1 H at 1.00 Å, 1 P at 1.57 Å and 1 Li at 2.32 Å", "O6": "1 P at 1.49 Å"}, "shortest_distances_of_other_pairs_Å": {"Li–Mn": 3.53}, "lowest_mixture_of_other_formulas": [{"formula": "MnHP2O7", "space_group": "P2_1/c", "share_of_atoms": 0.458, "formation_energy_eV_per_atom": -2.18, "structure_is_from": "the Materials Project"}, {"formula": "H3PO4", "space_group": "P2_1/c", "share_of_atoms": 0.333, "formation_energy_eV_per_atom": -1.667, "structure_is_from": "the Materials Project"}, {"formula": "LiPO3", "space_group": "C2/c", "share_of_atoms": 0.208, "formation_energy_eV_per_atom": -2.528, "structure_is_from": "our own calculations"}], "energy_above_that_mixture_meV_per_atom": 13}, "structure": {"cell": {"a": 5.317, "b": 6.747, "c": 7.509, "alpha": 85.64, "beta": 100.93, "gamma": 109.61}, "sites": [["Li", "1a", 0, 0, 0], ["Mn", "1e", 0.5, 0.5, 0], ["H", "2i", 0.1361, 0.1846, 0.4482], ["H", "2i", 0.3844, 0.0594, 0.3296], ["P", "2i", 0.0344, 0.6572, 0.7743], ["P", "2i", 0.4126, 0.7522, 0.3134], ["O", "2i", 0.0521, 0.819, 0.6152], ["O", "2i", 0.1056, 0.2993, 0.0833], ["O", "2i", 0.1351, 0.5654, 0.3137], ["O", "2i", 0.3203, 0.6573, 0.8381], ["O", "2i", 0.3135, 0.9422, 0.2398], ["O", "2i", 0.4367, 0.2157, 0.4963], ["O", "2i", 0.4315, 0.295, 0.8179]], "relaxed_in": "r²SCAN+U+rVV10 (U = 1.7 eV on Mn)", "before_relaxation": {"source": "a calculated one from the Materials Project", "space_group": "P-1", "cell": {"a": 5.233, "b": 7.135, "c": 8.028, "alpha": 91.79, "beta": 100.27, "gamma": 110.19}, "sites": [["Li", "1a", 0, 0, 0], ["Mn", "1e", 0.5, 0.5, 0], ["H", "2i", 0.1027, 0.2123, 0.4424], ["H", "2i", 0.3295, 0.0294, 0.3701], ["P", "2i", 0.0187, 0.6257, 0.7723], ["P", "2i", 0.4506, 0.7804, 0.3012], ["O", "2i", 0.0679, 0.7707, 0.6314], ["O", "2i", 0.0906, 0.3035, 0.0837], ["O", "2i", 0.2153, 0.5762, 0.3277], ["O", "2i", 0.2905, 0.5873, 0.8191], ["O", "2i", 0.3038, 0.9379, 0.2624], ["O", "2i", 0.343, 0.1594, 0.5317], ["O", "2i", 0.4389, 0.2544, 0.8566]]}}, "notes_on_the_results": {"notes": ["DFT reaches this structure both by itself and after a learned potential has taken the relaxation's first steps. No distortion of lower symmetry was looked for, except any that an order of spins or orbitals brings, so the crystal may be unstable against one.", "The crystal's relaxation moved far from the starting structure.", "Through its 4 O, Li shares corners with 2 Mn and 4 P. Through its 6 O, Mn shares corners with 2 Li and 6 P. Through its 4 O, P1 shares corners with 1 Li, 2 Mn and 1 P (P–O–P 142°). Through its 4 O, P2 shares corners with 1 Li, 1 Mn and 1 P (P–O–P 142°).", "The strongest bonds, judged by their lengths, form layers, and the shortest contact between those is H–O at 1.52 Å. Between atoms other than H it is O–O at 2.51 Å.", "Occupations of the d shells' natural orbitals, out of 1 for each spin, with U = 1.7 eV on Mn: Mn, majority 1.00 × 2, 0.99, 0.98, 0.39 and minority 0.24, 0.13, 0.09, 0.06, 0.05.", "The electrons with a U may settle in several states, and this is the lowest that a search found in this cell."]}, "run_times": {"relaxation_and_ground_state": ["The learned potential PET-OMat, first guess at the structure, which DFT may not use (24 atoms): 22 s on 4 vCPUs (AMD EPYC).", "r²SCAN+U+rVV10 single point, 21 runs (spin-polarised): from 8 s (24 atoms, 48 k-points) to 32 s (48 atoms, 48 k-points, light settings) on 16 vCPUs, summing to 5.2 min.", "r²SCAN+U+rVV10 search for the lowest filling of the orbitals, 2 runs (24 atoms, 12 k-points, spin-polarised, light settings): 19 to 33 s each on 4 vCPUs (Intel Xeon).", "r²SCAN+U+rVV10 search for the lowest filling of the orbitals (48 atoms, 6 k-points, spin-polarised, light settings): 22 s on 16 vCPUs (Intel Xeon).", "r²SCAN+U+rVV10 relaxation, 9 runs (spin-polarised): from 11 s (24 atoms, 24 k-points, 2 steps) to 61 s (24 atoms, 24 k-points, 14 steps) on 16 vCPUs, summing to 4.9 min.", "r²SCAN+U+rVV10 single point with band energies, 2 runs (48 atoms, 96 k-points, spin-polarised): 46 s (bands at 107 k-points) and 49 s (bands at 70 k-points) on 16 vCPUs (AMD EPYC).", "Together these used 3.3 vCPU-hours."]}}